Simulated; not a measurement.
{"formula": "Ba6PdPtAu2", "space_group": "R3", "property": "orbital make-up of the electronic states", "method": {"name": "r²SCAN, with Löwdin's projections of the states", "program": "our DFT code", "known_error": "In our tests on 61 crystals, our DFT code and VASP agreed within 0.05 eV on a centre and 1 point on a share nine times in ten, but another choice of orbitals often changes a share by 10 to 60% of itself, and typically moves a centre by 0.1 eV, or by 0.3 for an early metal's d and 0.7 for a metal's p."}, "notes": ["Our DFT code projects the states on free atoms' orbitals, made orthogonal by Löwdin's method, and our own script averages over energy, so counts and shares are approximate.", "A shell's centre is the mean energy of the middle 80% of its filled states, over all its element's atoms, and its marks are the means around their 10% and 90% points. Its count includes its share of the bonds, so a formally empty shell has one too.", "Energies are from the Fermi level, and states are counted down to −12 eV, or −17 for Ba 5p. A shell may have gaps between its marks, so its centre is a mean and needn't be a level. Weight in a distant band can pull a mark far out, and the centre too.", "Densities of states are of both spins, and are converged to about 5%, except beside narrow peaks and in dips. Those at the Fermi level are averaged over about 0.1 eV, so beside a steep edge they take in its tail.", "The rest of the states lies in shells that aren't named, such as most elements' outer s, or in no orbital, as between the atoms. Most metals' empty p shells aren't projected on, so their neighbours' counts and shares take in part of that weight.", "The empty d shell of Ba is projected on for the shares, and not for the counts.", "The d shell of Ba is wide enough to take in part of the neighbours' states, so its weight at the Fermi level can be too high.", "These states are calculated without spin–orbit coupling, which would split Au 5d, Ba 5p and Pt 5d."], "structure": {"cell": {"a": 8.024, "c": 22.482}, "sites": [["Ba", "9b", 0.0024, 0.3561, 0], ["Ba", "9b", 0.0101, 0.6506, 0.4984], ["Pd", "3a", 0, 0, 0.246], ["Pt", "3a", 0, 0, 0.7457], ["Au", "3a", 0, 0, 0.4241], ["Au", "3a", 0, 0, 0.9262]], "relaxed_in": "r²SCAN", "starting_structure": "a calculated one from the Alexandria database"}, "values": {"filled_shells": {"Ba 5p": {"electrons_per_atom": 6.0, "centre_eV": -14.23, "lower_mark_eV": -14.4, "upper_mark_eV": -14.1}, "Pd 4d": {"electrons_per_atom": 9.7, "centre_eV": -2.64, "lower_mark_eV": -2.8, "upper_mark_eV": -2.5}, "Pt 5d": {"electrons_per_atom": 9.5, "centre_eV": -2.85, "lower_mark_eV": -2.9, "upper_mark_eV": -2.6}, "Au 5d": {"electrons_per_atom": 9.9, "centre_eV": -4.73, "lower_mark_eV": -4.8, "upper_mark_eV": -4.6}}, "states_at_the_fermi_level_per_eV_per_atom": 0.47, "mean_states_per_eV_per_atom_in_ranges_from_the_fermi_level": {"−1.5 to 0 eV": 0.4, "−0.3 to 0 eV": 0.62, "0 to 0.3 eV": 0.58, "0 to 1.5 eV": 1.12}, "shares_at_the_fermi_level_percent": {"Ba 5d": 63, "Pt 5d": 1, "Pd 4d": 1, "Au 5d": 1, "the rest": 34}, "states_at_the_fermi_level_per_eV_per_atom_of_its_element": {"Ba 5d": 0.49, "Pd 4d": 0.045, "Pt 5d": 0.05, "Au 5d": 0.015}}, "ground_state": {"method": "r²SCAN", "program": "our DFT code", "energy_above_hull_meV_per_atom": 33, "magnetic_order": "none"}, "notes_on_the_results": {"notes": ["Within 1.5 eV of the Fermi level the density of states, per eV and atom and averaged over about 0.1 eV, is highest (1.86) at +1.25 eV. Unaveraged, it is under 0.002, as in a gap or a very light band, from about −1.41 to −0.96 eV."]}, "run_times": {"this_property": ["Our DFT code, r²SCAN single point with density of states, 2 runs (10 atoms, 6×6×6 k-mesh, 10×10×10 k-mesh for the density of states): 85 to 99 s each on 16 vCPUs (AMD EPYC).", "Of these, the runs added for the analysis of the shells (methods run: r²SCAN) used 26 vCPU-minutes.", "Of these, the runs added for the analysis of the Fermi level (methods run: r²SCAN) used 23 vCPU-minutes.", "A calculation may also rest on runs that weren't added for it."]}}